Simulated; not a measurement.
{"film": "amorphous In–Zn oxide (In:Zn = 1:3)", "defect": "one or two trapped holes", "series": "Trapped holes in amorphous In–Zn oxide (In:Zn = 1:3), from site to site", "method": "Plane-wave PAW DFT in our DFT code, at the one k-point (¼, ¼, ¼) and at the film's own fixed lattice. r²SCAN found the structures, with the middle of a smooth cutoff at 330 eV in the searches and then at 540 eV. HSE06, DD-PBE0 and HISS are single points at those structures, at 510 eV. DD-PBE0 has 1/ε∞ = 0.252 of exact exchange, by the film's calculated ε∞, and HISS is a double range-separated hybrid. An even number of electrons was relaxed without spin, and then tested for a lower magnetic state in r²SCAN, but not in the hybrids. \"HSE06, relaxed\" is no single point, but has each structure converged again in HSE06. At each charge DFT relaxed starting structures about the site. Where a first round of those gave a form of the wanted sort, with an even number of electrons, a learned potential proposed more. The lowest form of that sort was taken, which needn't be the lowest in the cell. Where hops were searched, it then settled, step by step, into any lower minimum that it reaches with its charge kept, either over less than 0.2 eV or, if that minimum is no hop away, by a way no higher than its lowest hop. The film wasn't annealed about it. No atom comes or goes, and charge 0 is the perfect film. At +2 two O are bonded, as a peroxide. The first starts lay within about 3.5 Å of the chosen O, and were followed wherever they relaxed to. At +1 one hole is trapped, within 4.2 Å of the chosen O, and may lie on other atoms. A single hole counts as trapped if two atoms have at least 0.45 of its spin in r²SCAN, by Hirshfeld's moments. r²SCAN tends to spread a hole, and to distort the film too little about it. It may find none where a hybrid would, and the hybrids' single points may bind one too weakly. That, or a missed form, would make the correlation energy U too low. So a hole was also relaxed in HSE06 directly, with the metals pushed back from one O near the defect, and the spin set there. It began from r²SCAN's lowest minimum, or from the form with no hole, and r²SCAN's starts may include its result. In \"HSE06, relaxed\", levels and comparisons between sites take the lower of the two forms, unless that hole went over 4.2 Å away. Where it's over 0.1 eV the lower, those comparisons leave out the other methods' values that involve this charge, as a film's means always do. They leave out those values in every method where HSE06's hole didn't stay at the defect, and r²SCAN's lies over 0.2 eV above one that spread or went elsewhere. A formation energy has the Fermi level at the same method's conduction edge and has Kumagai and Oba's correction for a charge's images. A level (q/q′) is the Fermi level at which those charges' lowest forms tie. Unless they say otherwise, levels are counted from the same method's conduction edge in the perfect cell, with its atoms at rest, so a positive one is in the band. The valence edge is that cell's highest filled level, and a level under it means that the holes would rather be in the band. Two charges' forms may lie at different places, and what is calculated from both then includes the energy of that move. The edges are from a 2×2×2 mesh through Γ. Electrons that spread over more than a quarter of the atoms are the band's, and give no value. Atoms' charges and spins, lengths and harmonic wavenumbers are r²SCAN's, the last with all but the defect's own atoms held. A free energy adds the ideal gases, those atoms' modes and an O₂'s spin states, less the chosen O's three modes for each O of the film that those atoms include or replace, and no other change in the film's vibrations or edges. To see whether the glass itself had relaxed, each of r²SCAN's forms was undone and relaxed, which can miss a gain. A form one hop away wasn't, and may include one. It's the end of a hop that was recorded, and others may end lower. In, Ga and Zn count as bonded to O, F or N within 2.65, 2.35 and 2.5 Å, and to Cl within 0.35 more. Two anions are bonded within 2.1 Å, or 2.3 with Cl. A metal's count of O leaves out an added O₂. Its bond to O is broken or made if it passes that length by 0.15 Å on both sides. Coordinates are in Å from the middle of the defect's anions, or from the O that has most of a lone hole, as are a form's distances to the chosen site and to other forms. The film's change leaves out any atom that is added or taken out, with its bonds.", "film's_making": "The film is modelled by 7 cubic, periodic and stoichiometric cells of 153 atoms, with no surface and no hydrogen of their own. A learned potential cooled each from a melt, at 30 K/ps from 1,900 to 700 K, at no pressure. Most compositions were cooled more slowly, but those like this one then tend to crystallise. 3 more of this film's cells were dropped for beginning to crystallise. r²SCAN relaxed the cells to zero pressure, though a cube keeps a shear stress of about 1 GPa, and aged them: it put a vacancy (neutral, and +2) or a proton at each O, or a hydride beside each metal atom, relaxed, undid that and relaxed again, and kept any form that was over 0.04 eV lower with no O–O or metal–metal bond. A wider search can still find lower ones. A sputtered or ALD film isn't made so, and its structure may differ.", "known_errors": "At 30 sites of ten such defects in three compositions, r²SCAN's search was repeated with up to twice the starts and other random shakes. Of their 55 forms, 51 kept their energy within 0.05 eV. The other four differed by 0.3 to 0.5 eV (20 to 35% of r²SCAN's mean gap), two each way, so a search can miss a lower form. In cells four times as large, relaxed again in r²SCAN at the lower cutoff and with no new search, 55 formation energies moved by 0.13 eV, and 39 levels by 0.12 (root mean squares; both about 9% of that gap). Those of charged added O, of two holes and of two trapped electrons moved by up to 0.5. One lone hole spread further there. At the same structures, 16 r²SCAN levels differed in VASP by 0.04 eV, and 47 formation energies by 0.08 (root mean squares; 3 and 6% of that gap). From each method's conduction edge, 27 two-electron levels of added O, and of N, F or Cl in an O's place, lay on average 0.60 eV higher in r²SCAN than in the RPA with G₀W₀'s edge, and 0.42 higher in HSE06 (20 and 14% of G₀W₀'s gap). DD-PBE0's and HISS's differed from the RPA's by 2 and 4% of it (root mean squares).", "lab_check": "No energy or level of this defect in an amorphous film was compared with a measurement, so those and their trends with composition are unchecked. We found no sound measured energy of a peroxide of In, Ga or Zn. In crystals, the enthalpies of making Li₂O₂, SrO₂ and BaO₂ from their metals' oxides and O₂ were compared with measured ones, at 298 K and with r²SCAN's harmonic modes. HSE06's were too high by 0.29 eV for each added O (a root mean square; 49% of their size), which misses our bar of 0.2 eV, DD-PBE0's by 49%, HISS's by 41% and r²SCAN's by 27%. HSE06's changes between metals were off by 17% of the measured changes, within our bar of 50%. In crystalline β-Ga₂O₃ a spin resonance is put down to a hole that traps itself on one O, though that is disputed. r²SCAN's search found none there, which is a miss. HSE06's direct relaxation was added after that, and so doesn't count, but traps one, with its level 0.14 eV (3% of the gap) over the valence edge. HSE06's gap of amorphous InGaZnO₄ is 21% under measured ones, and DD-PBE0's and HISS's are 8 to 9% over.", "cell": {"atoms": "In18 Zn54 O81", "side_Å": 12.46, "film's_density_g/cm³": 6.03}, "site": "cell 6, site 82, an O that was chosen for having the largest share of its cell's highest filled level in r²SCAN", "that_O_in_the_perfect_film": {"its_metals_(and_how_many_O_each_has)": "Zn at 1.96 Å (4 O), Zn at 2.03 Å (4 O), In at 2.17 Å (6 O), In at 2.18 Å (5 O)", "Bader_charge_e": -1.29, "electron's_potential_energy_over_the_mean_at_O_eV": 0.5, "atoms_within_3.5_Å_of_it_xyz": "O 0.00 0.00 0.00; Zn -0.79 -1.74 0.43; Zn 1.79 -0.28 0.90; In 0.87 0.49 -1.92; In -1.00 0.93 1.70; O 2.33 -0.74 -0.92; O 1.05 1.27 2.07; O -1.02 -1.11 2.24; O -1.12 1.08 -2.39; O -2.63 1.49 0.33; O 0.10 -1.52 -2.64; O -2.54 -1.63 -0.42; O 1.60 2.40 -1.13; Zn 1.35 -2.45 -1.40; Zn 1.56 2.65 0.89; In -2.00 -0.98 -2.37; O 0.28 -3.24 0.05"}, "cell's_gap_eV": {"r²SCAN": 0.94, "HSE06": 2.08, "DD-PBE0": 2.78, "HISS": 2.96, "HSE06, relaxed": 2.11}, "calculated_static_permittivity_in_the_correction": 13.3, "charges": [{"charge": "+2", "starting_structures": "45, of which 10 shared their charge with a band, or had no bond to hold it", "it_is": "a peroxide ion", "bonds": ["O–O at 1.493 Å"], "its_anions": [{"atom": "O", "its_metals_(and_how_many_O_each_has)": "Zn at 2.04 Å (4 O), Zn at 2.07 Å (4 O), In at 2.56 Å (6 O)", "Bader_charge_e": -0.71}, {"atom": "O", "its_metals_(and_how_many_O_each_has)": "Zn at 1.95 Å (4 O), Zn at 2.19 Å (4 O), In at 2.32 Å (6 O)", "Bader_charge_e": -0.7}], "from_the_chosen_site_Å": 1.29, "film's_change": {"furthest_move": "Zn by 1.05 Å", "move_over_0.5_Å": "3 Zn, 2 In and 3 O", "bonds_broken": "1 In–O and 2 Zn–O", "bonds_made": "3 In–O and 2 Zn–O"}, "atoms_within_3.5_Å_xyz": "O 0.10 -0.49 -0.55; O -0.10 0.49 0.55; Zn 0.80 2.04 -0.23; Zn 1.86 -1.50 -0.41; Zn -1.26 -2.06 -0.56; Zn 1.25 0.23 2.26; In -2.30 0.28 1.25; O -1.66 -1.70 1.24; O 2.59 -0.84 1.25; In 0.33 0.02 -3.05; O 0.94 1.91 -2.22; O 1.70 -1.36 -2.30; O -1.90 2.31 1.64; O -3.22 1.02 -0.63", "its_own_atoms'_wavenumbers_cm⁻¹": [821, 500, 402, 354, 317, 231], "formation_energy_eV": {"r²SCAN": 2.09, "HSE06": 2.49, "DD-PBE0": 3.13, "HISS": 3.48, "HSE06, relaxed": 2.51}, "of_which_the_images'_correction_in_r²SCAN_eV": 0.42}, {"charge": "+1", "starting_structures": "12, of which 10 spread the hole over many atoms", "atoms_with_at_least_0.1_of_the_hole's_spin": [{"atom": "O", "its_metals_(and_how_many_O_each_has)": "Zn at 1.98 Å (4 O), In at 2.23 Å (6 O), In at 2.30 Å (6 O)", "Bader_charge_e": -0.87, "spin": 0.7}, {"atom": "O", "its_metals_(and_how_many_O_each_has)": "Zn at 1.91 Å (4 O), Zn at 2.00 Å (4 O), Zn at 2.14 Å (4 O), In at 2.17 Å (6 O)", "Bader_charge_e": -1.22, "spin": 0.11, "from_the_first_Å": 2.43}], "from_the_chosen_site_Å": 0.31, "film's_change": {"furthest_move": "Zn by 0.64 Å", "move_over_0.5_Å": "1 Zn and 1 O", "bonds_broken": "1 Zn–O", "bonds_made": "1 In–O and 1 Zn–O"}, "atoms_within_3.5_Å_xyz": "O 0.00 0.00 0.00; Zn -0.54 -1.85 0.45; In 1.12 0.36 -1.90; In -0.82 0.68 2.03; O 1.34 0.68 1.92; O -0.90 0.91 -2.30; O -2.36 1.28 0.55; O 2.48 -0.89 -0.85; O -0.75 -1.40 2.30; Zn 2.52 -0.87 1.04; O -2.31 -1.82 -0.35; Zn 1.74 2.28 0.96; O 0.30 -1.64 -2.58; O 1.84 2.21 -1.07; In -1.80 -1.14 -2.30; Zn 1.52 -2.63 -1.40; O 0.50 -3.38 0.11; Zn -3.36 -0.39 0.56", "formation_energy_eV": {"r²SCAN": 1.26, "HSE06": 1.65, "DD-PBE0": 1.96, "HISS": 2.12, "HSE06, relaxed": 1.66}, "of_which_the_images'_correction_in_r²SCAN_eV": 0.11, "the_hole_as_it_relaxed_in_HSE06_directly,_with_that_method's_lengths_and_spins": {"atoms_with_at_least_0.1_of_the_hole's_spin": [{"atom": "O", "its_metals_(and_how_many_O_each_has)": "Zn at 2.01 Å (4 O), In at 2.24 Å (6 O), In at 2.33 Å (6 O)", "spin": 0.8}], "from_the_chosen_site_Å": 0.33, "from_the_other_charges'_forms_Å": {"+2": 1.5}, "film's_change": {"furthest_move": "Zn by 0.63 Å", "move_over_0.5_Å": "1 Zn and 1 O", "bonds_broken": "1 Zn–O", "bonds_made": "1 In–O and 1 Zn–O"}, "formation_energy_eV": {"HSE06, relaxed": 1.66}}}], "between_the_charges'_forms_in_r²SCAN_Å": {"+2 and +1": 1.4}, "levels_from_the_conduction_edge_eV": {"(+2/0)": {"r²SCAN": -1.04, "HSE06": -1.25, "DD-PBE0": -1.56, "HISS": -1.74, "HSE06, relaxed": -1.26}, "(+2/+1)": {"r²SCAN": -0.83, "HSE06": -0.84, "DD-PBE0": -1.16, "HISS": -1.37, "HSE06, relaxed": -0.85}, "(+1/0)": {"r²SCAN": -1.26, "HSE06": -1.65, "DD-PBE0": -1.96, "HISS": -2.12, "HSE06, relaxed": -1.66}}, "those_levels_over_the_valence_edge_eV": {"(+2/0)": {"r²SCAN": -0.1, "HSE06": 0.83, "DD-PBE0": 1.22, "HISS": 1.22, "HSE06, relaxed": 0.86}, "(+2/+1)": {"r²SCAN": 0.11, "HSE06": 1.24, "DD-PBE0": 1.62, "HISS": 1.6, "HSE06, relaxed": 1.26}, "(+1/0)": {"r²SCAN": -0.32, "HSE06": 0.42, "DD-PBE0": 0.82, "HISS": 0.84, "HSE06, relaxed": 0.45}}, "correlation_energy_U,_the_second_electron's_level_less_the_first's_eV": {"r²SCAN": -0.43, "HSE06": -0.81, "DD-PBE0": -0.8, "HISS": -0.75, "HSE06, relaxed": -0.81}, "notes": ["At charge +1, r²SCAN's search also reached a form that is 0.20 eV lower, but isn't counted, as it spreads its hole over many atoms.", "In r²SCAN the level (+2/0) is under the valence edge, so that charge's holes would rather be in the band.", "In r²SCAN the level (+1/0) is under the valence edge, so that charge's holes would rather be in the band."], "note_on_the_runs": "A run of rough relaxations has up to four, with the time of all and the steps of the longest.", "run_times": ["rough r²SCAN relaxations of a search, in our DFT code, 33 runs (153 atoms): 71 to 1,821 s each on 4 vCPUs (AMD EPYC, Intel Xeon).", "relaxations with a learned potential, and not DFT (153 atoms): 5 s on one shared H100.", "r²SCAN relaxation and single point, in our DFT code, 4 runs (153 atoms): 126 to 330 s each on 8 vCPUs (AMD EPYC).", "single points in HSE06, DD-PBE0, HISS, with the search for lower states, in our DFT code, 3 runs (153 atoms): 53 to 132 s each on one H100.", "HSE06 relaxation and single point, in our DFT code, 4 runs (153 atoms): 32 to 96 s each on one H100.", "r²SCAN force constants by finite differences, in our DFT code, 2 runs (153 atoms): 136 to 408 s each on 8 vCPUs (AMD EPYC, Intel Xeon).", "rough r²SCAN relaxations of a search, in our DFT code (153 atoms): 47 s on 8 vCPUs (AMD EPYC).", "single points in HSE06, DD-PBE0, HISS, with the search for lower states, in our DFT code (153 atoms): 36 s on one H200.", "HSE06 relaxation and single point, in our DFT code (153 atoms): 17 s on one H200.", "single points in r²SCAN, HSE06, DD-PBE0, HISS, with the search for lower states, in our DFT code (153 atoms): 91 s on one H200.", "single points in HSE06, with the search for lower states, in our DFT code (153 atoms): 29 s on one H200."]}